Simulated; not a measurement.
{"formula": "AcAgOSe", "space_group": "P4/nmm", "property": "relaxed structure and formation energy", "method": {"name": "r²SCAN", "program": "dft", "known_error": "On compounds other than oxides and halides in our tests, it missed measured formation enthalpies by 0.06 eV per atom and volumes by 1.6% on average."}, "notes": ["A learned potential took the relaxation's first steps, and DFT finished it. No distortion of lower symmetry was looked for, except any that an order of spins or orbitals brings, so the crystal may be unstable against one.", "The values with spin–orbit coupling rest on a further run, with no atom moved. All the others leave it out.", "The hull is built from a list of measured and predicted phases of these elements, in the same method. Most of those were relaxed by a learned potential and then loosely by DFT, which in a few left the potential's cell as it was.", "In our tests the cohesive energies of 22 transition metals missed by 0.4 eV per atom on average, and a compound carries its elements' errors in proportion.", "Our list of phases has no other structure of this formula, so none was compared.", "Actinium has no stable isotope, so this crystal is radioactive.", "r²SCAN puts Cu's and Ag's filled d levels too high, so such a compound's gap is typically 0.6 to 1.1 eV too narrow, and can close.", "With spin–orbit coupling a gap in r²SCAN is usually too narrow, so it needn't be nearer the real one than the gap without."], "values": {"formation_energy_eV_per_atom": -2.218, "energy_above_hull_meV_per_atom": 0, "cohesive_energy_eV_per_atom": 5.16, "band_gap_eV": 1.47, "gap_is_direct": true, "least_direct_gap_eV": 1.47, "density_g_per_cm3": 8.34, "volume_Å3_per_atom": 21.39, "magnetic_order": "none", "formation_energy_with_spin_orbit_eV_per_atom": -2.213, "band_gap_with_spin_orbit_eV": 1.35, "least_direct_gap_with_spin_orbit_eV": 1.35, "dimensions_of_bonding": 3, "is_polar": false, "nearest_neighbours_Å": {"Ac–O": 2.48, "Ag–Se": 2.77}, "neighbours": {"Ag": "4 Se at 2.77 Å and 4 Ag at 3.00 Å [AgSe₄ tetrahedron, angles 100 to 115°]", "Ac": "4 O at 2.48 Å and 4 Se at 3.44 Å [1 more Se at 4.25 Å]", "O": "4 Ac at 2.48 Å", "Se": "4 Ag at 2.77 Å and 4 Ac at 3.44 Å"}, "shortest_distances_of_other_pairs_Å": {"Ac–Ac": 3.94}, "lowest_mixture_of_other_formulas": [{"formula": "Ac4O4Se3", "space_group": "Amm2", "share_of_atoms": 0.688, "formation_energy_eV_per_atom": -3.1, "structure_is_by_analogy": true}, {"formula": "Ag2Se", "space_group": "P2_12_12_1", "share_of_atoms": 0.188, "formation_energy_eV_per_atom": -0.132, "structure_is_from": "the Materials Project"}, {"formula": "Ag", "share_of_atoms": 0.125}], "energy_above_that_mixture_meV_per_atom": -61}, "structure": {"origin_choice": 2, "cell": {"a": 4.242, "c": 9.51}, "sites": [["Ag", "2a", 0.75, 0.25, 0], ["Ac", "2c", 0.25, 0.25, 0.3657], ["O", "2b", 0.75, 0.25, 0.5], ["Se", "2c", 0.25, 0.25, 0.8123]], "relaxed_in": "r²SCAN", "before_relaxation": {"source": "a calculated one from the Alexandria database", "space_group": "P4/nmm", "origin_choice": 2, "cell": {"a": 4.267, "c": 9.524}, "sites": [["Ag", "2a", 0.75, 0.25, 0], ["Ac", "2c", 0.25, 0.25, 0.3662], ["O", "2b", 0.75, 0.25, 0.5], ["Se", "2c", 0.25, 0.25, 0.8109]]}}, "notes_on_the_results": {"notes": ["Through its 4 Se, Ag shares edges with 4 Ag and 4 Ac, and corners with 4 Ag (Ag–Se–Ag 100°) and 8 Ac. Through its 4 O and 4 Se, Ac shares faces with 4 Ac, edges with 4 Ag and 4 Ac, and corners with 8 Ag and 4 Ac.", "The formation energy is relative to fcc Ag, fcc Ac, O₂ molecules and trigonal Se.", "The relaxed crystal is itself among the listed phases, one from Alexandria.", "No moments survive from a start with parallel spins.", "The band gap is direct, at Γ."]}, "run_times": {"relaxation_and_ground_state": ["The learned potential PET-MAD, first guess at the structure, which DFT may not use (8 atoms): 11 s on 4 vCPUs (Intel Xeon).", "r²SCAN single point, 3 runs (8 atoms): from 5 s (32 k-points) to 25 s (64 k-points, spin-polarised) on 4 vCPUs (AMD EPYC), summing to 45 s.", "r²SCAN relaxation (8 atoms, 64 k-points, 7 steps): 25 s on 4 vCPUs (AMD EPYC).", "r²SCAN single point with band energies, 2 runs (8 atoms, 64 k-points): 9 s (bands at 3 k-points) and 16 s (bands at 58 k-points) on 4 vCPUs (AMD EPYC).", "r²SCAN+SOC single point with band energies (8 atoms, 32 k-points, bands at 9 k-points): 41 s on 4 vCPUs (AMD EPYC).", "r²SCAN+SOC single point with band energies (8 atoms, 32 k-points, with a search for the band edges over many further k-points): 68 s on 16 vCPUs (AMD EPYC).", "Together these used 28 vCPU-minutes."]}}